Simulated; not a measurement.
{"formula": "C13H13ClFNO6", "space_group": "P2_1", "property": "refractive index and optical absorption", "method": {"name": "r²SCAN+rVV10 by independent particles, moved to HSE06's gap, without excitons, local fields, phonons or spin–orbit coupling", "program": "dft", "known_error": "In our tests on three crystals of molecules or rare-gas atoms the refractive index was 6 to 9% too high, partly because their relaxed cells are denser than the measured ones."}, "notes": ["Local fields, which are strong in a molecule or a molecular ion, would lower the index most along its bonds, and can halve the birefringence, though they hardly changed a carbonate's.", "The onsets rest on HSE06's gap, which is too narrow in such crystals, and leave out excitons, which lower a real edge and so take back much of that error, or reverse it. In our two tests, that gap lay 0.3 and 0.4 eV above the measured edge of absorption.", "The remaining notes are on the crystal's structure and ground state.", "In a crystal of molecules, the gap in r²SCAN+rVV10 was typically 35 to 45% narrower than by G₀W₀ in our tests."], "structure": {"cell": {"a": 9.027, "b": 7.311, "c": 11.208, "beta": 111.8}, "sites": [["C", "2a", 0.0182, 0.0036, 0.4997], ["C", "2a", 0.0353, 0.4777, 0.6322], ["C", "2a", 0.0308, 0.3128, 0.0973], ["C", "2a", 0.0896, 0.5, 0.4385], ["C", "2a", 0.1971, 0.4516, 0.7016], ["C", "2a", 0.2511, 0.4754, 0.5089], ["C", "2a", 0.2661, 0.1399, 0.1753], ["C", "2a", 0.3092, 0.4535, 0.6424], ["C", "2a", 0.3521, 0.9142, 0.8637], ["C", "2a", 0.4297, 0.1228, 0.2849], ["C", "2a", 0.4382, 0.7818, 0.3279], ["C", "2a", 0.4674, 0.7838, 0.7264], ["C", "2a", 0.4865, 0.4405, 0.7189], ["H", "2a", 0.0069, 0.943, 0.8775], ["H", "2a", 0.0539, 0.704, 0.908], ["H", "2a", 0.0476, 0.9747, 0.3187], ["H", "2a", 0.0472, 0.3233, 0.0062], ["H", "2a", 0.0491, 0.5192, 0.3356], ["H", "2a", 0.1444, 0.0239, 0.5532], ["H", "2a", 0.2379, 0.917, 0.7831], ["H", "2a", 0.3348, 0.4731, 0.4602], ["H", "2a", 0.3371, 0.8702, 0.9509], ["H", "2a", 0.4096, 0.0476, 0.8769], ["H", "2a", 0.4001, 0.8195, 0.406], ["H", "2a", 0.4792, 0.1672, 0.6446], ["H", "2a", 0.5046, 0.4165, 0.8194], ["O", "2a", 0.1633, 0.7337, 0.2265], ["O", "2a", 0.1826, 0.2731, 0.1996], ["O", "2a", 0.2263, 0.0482, 0.079], ["O", "2a", 0.3172, 0.6293, 0.1333], ["O", "2a", 0.4075, 0.8931, 0.6415], ["O", "2a", 0.4548, 0.7789, 0.8399], ["N", "2a", 0.2943, 0.7097, 0.2206], ["Cl", "2a", 0.256, 0.4147, 0.8665], ["F", "2a", 0.4101, 0.1415, 0.4007]], "relaxed_in": "r²SCAN+rVV10", "starting_structure": "a measured one from the Crystallography Open Database"}, "values": {"refractive_index_at_long_wavelengths": 1.67, "electronic_permittivity": 2.79, "refractive_index_at_589_nm": 1.7, "refractive_index_at_589_nm_by_polarisation": {"along b": 1.57, "at 33° from a": 1.74, "at 11° from c": 1.78}, "birefringence_at_long_wavelengths": 0.195, "birefringence_at_589_nm": 0.215, "abbe_number": 33, "onset_of_direct_absorption_at_1_per_μm_eV": 3.95, "onset_above_band_gap_eV": 0.01, "onset_of_direct_absorption_at_10_per_μm_eV": 5.62, "direct_absorption_at_589_nm_per_μm": 0, "efficiency_of_an_ideal_solar_cell_0.5_μm_thick_by_direct_absorption_percent": 0.0}, "ground_state": {"method": "r²SCAN+rVV10", "program": "dft", "energy_above_hull_meV_per_atom": 355, "magnetic_order": "none"}, "notes_on_the_results": {"notes": ["Every transition is moved up by 0.99 eV, which makes the least direct gap 3.95 eV, as in HSE06. That is also its band gap, to within 0.02 eV.", "The transition across r²SCAN+rVV10's least direct gap, at Γ, is weak: its Kane energy 2|p|²/m is 0.03 eV, as a mean over polarisations. That is summed over the 2 transitions within about 0.03 eV of the lowest. The first transition at that point whose mean Kane energy is 1 eV or more lies 1.70 eV higher.", "Some polarisation reaches 1 per μm at 3.95 eV, and at 4.06 eV all of them do, a spread of 0.12 eV. The first polarisation lies at 27° from c and the last along b, 90° apart.", "Up to 11 eV, the mean ε₂, smoothed by 0.1 eV, has peaks of 6.0 at 6.2 eV, 0.96 at 7.2 eV and 1.1 at 8.1 eV.", "The remaining notes are on the crystal's structure and ground state.", "Its volume ends 6% smaller than in the measured structure from which it began. The calculation leaves out thermal and zero-point expansion."]}, "run_times": {"this_property": ["HSE06 single point with band energies (70 atoms, 18 k-points, bands at 7 k-points): 51 s on 32 vCPUs (Intel Xeon).", "r²SCAN+rVV10 single point with independent-particle optics (70 atoms, 24 k-points, 287 bands, k·p interpolation between the k-points): 41 s on 16 vCPUs (AMD EPYC).", "r²SCAN+rVV10 single point with independent-particle optics (70 atoms, 24 k-points, 1 k-point for the optics, 98 empty bands): 45 s on 16 vCPUs (AMD EPYC).", "Together these used 50 vCPU-minutes."]}}